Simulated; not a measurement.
{"series": "on amorphous SiO₂ with 4.1 OH per nm²: first M(acac)₂ binds at O–H and loses acac as Hacac; and in this step the grafted group loses acac as Hacac to another O–H", "what_changes": "the central atom M", "about": "These values are gathered from the members' own records, and the series may have further members that aren't given here. A pair of members is compared in the methods that have both. The methods disagree on it if two put it in opposite orders, each by more than any stated margin, and it's otherwise too close to tell if one is within that margin. Signs are counted likewise. A percentage is null where the mean size is within the margin. Agreement between methods doesn't show that they're right.", "quantities": [{"quantity": "the barrier from the lowest earlier minimum on the surface to the saddle, in eV", "methods_and_checks": ["Plane-wave PAW DFT on slabs in the DFT code, with no zero-point terms. A learned potential proposed the structures, r²SCAN+rVV10 converged them, and any other method is a single point on those. This sort of step missed our check against measurements. Against 4 measured apparent activation energies, of silanes with silica's OH and of water with Al–CH₃, with zero-point terms added, r²SCAN+rVV10 was off by 0.27 eV on average (31% of their mean size), and too low in 2. On the same structures the error was 0.26 eV (30%) in HSE06-D3(BJ), 0.28 eV (33%) in rev-vdW-DF2, 0.48 eV (56%) in RPBE. Of 5 differences over 0.3 eV between those cases, r²SCAN+rVV10 had the right sign in 3, and was off by 0.45 eV (55%) on average. One reference was measured in supercritical CO₂, and one is our slope through two measured rates. No barrier of a metal precursor, or on a nitride, was checked. As a rough test of energies, one molecule's ligand exchanges in r²SCAN+rVV10 released this share of a whole cycle's measured heat, which includes the film's condensation: 72% for Al₂O₃. RPBE has no dispersion term, so can put a state that dispersion binds, as it does a large adsorbed molecule, far too high. The methods' agreement is therefore also counted without it."], "members": [{"member": "Cu", "note": "Its own record lists a doubt. Its step draws two distant sites together, and its energies may be far lower at a closer pair. Its first exchange was kept to paired silanols, and so may be at another site than that exchange's own record has. It lies at whichever site of one amorphous patch its own search chose, so a difference from another member can be that of their sites.", "r²SCAN+rVV10": 0.83, "HSE06-D3(BJ)": 0.82, "rev-vdW-DF2": 0.8, "RPBE": 0.84, "ωB97M-V": 0.9}, {"member": "Ni", "note": "Its own record lists a doubt. Its first exchange was kept to paired silanols, and so may be at another site than that exchange's own record has. Its largest rise ends at a product far above its lowest. It lies at whichever site of one amorphous patch its own search chose, so a difference from another member can be that of their sites.", "r²SCAN+rVV10": 0.84, "HSE06-D3(BJ)": 0.92, "rev-vdW-DF2": 0.75, "RPBE": 0.71, "ωB97M-V": 0.99}], "agreement": {"margin": 0.03, "all methods but RPBE": {"on_each_member's_sign": {"agree": 2, "disagree": 0}, "on_each_pair's_order": {"agree": 0, "disagree": 1}}, "all methods": {"on_each_member's_sign": {"agree": 2, "disagree": 0}, "on_each_pair's_order": {"agree": 0, "disagree": 1}}, "HSE06-D3(BJ) against r²SCAN+rVV10": {"on_each_member's_sign": {"agree": 2, "disagree": 0}, "on_each_pair's_order": {"agree": 0, "disagree": 0, "too_close_to_tell": 1}, "mean_difference": 0.035, "mean_absolute_difference_as_percent_of_the_mean_size": 5.4, "mean_absolute_difference_in_changes_between_members_as_percent_of_their_mean_size": null}, "rev-vdW-DF2 against r²SCAN+rVV10": {"on_each_member's_sign": {"agree": 2, "disagree": 0}, "on_each_pair's_order": {"agree": 0, "disagree": 0, "too_close_to_tell": 1}, "mean_difference": -0.06, "mean_absolute_difference_as_percent_of_the_mean_size": 7.2, "mean_absolute_difference_in_changes_between_members_as_percent_of_their_mean_size": null}, "ωB97M-V against r²SCAN+rVV10": {"on_each_member's_sign": {"agree": 2, "disagree": 0}, "on_each_pair's_order": {"agree": 0, "disagree": 0, "too_close_to_tell": 1}, "mean_difference": 0.11, "mean_absolute_difference_as_percent_of_the_mean_size": 13.2, "mean_absolute_difference_in_changes_between_members_as_percent_of_their_mean_size": null}, "RPBE against r²SCAN+rVV10": {"on_each_member's_sign": {"agree": 2, "disagree": 0}, "on_each_pair's_order": {"agree": 0, "disagree": 0, "too_close_to_tell": 1}, "mean_difference": -0.06, "mean_absolute_difference_as_percent_of_the_mean_size": 8.4, "mean_absolute_difference_in_changes_between_members_as_percent_of_their_mean_size": null}}}, {"quantity": "the largest rise on the whole way from the reactants to the products, any desorption included, in eV", "methods_and_checks": ["Plane-wave PAW DFT on slabs in the DFT code, with no zero-point terms. A learned potential proposed the structures, r²SCAN+rVV10 converged them, and any other method is a single point on those. This sort of step missed our check against measurements. Against 4 measured apparent activation energies, of silanes with silica's OH and of water with Al–CH₃, with zero-point terms added, r²SCAN+rVV10 was off by 0.27 eV on average (31% of their mean size), and too low in 2. On the same structures the error was 0.26 eV (30%) in HSE06-D3(BJ), 0.28 eV (33%) in rev-vdW-DF2, 0.48 eV (56%) in RPBE. Of 5 differences over 0.3 eV between those cases, r²SCAN+rVV10 had the right sign in 3, and was off by 0.45 eV (55%) on average. One reference was measured in supercritical CO₂, and one is our slope through two measured rates. No barrier of a metal precursor, or on a nitride, was checked. As a rough test of energies, one molecule's ligand exchanges in r²SCAN+rVV10 released this share of a whole cycle's measured heat, which includes the film's condensation: 72% for Al₂O₃. RPBE has no dispersion term, so can put a state that dispersion binds, as it does a large adsorbed molecule, far too high. The methods' agreement is therefore also counted without it."], "members": [{"member": "Cu", "note": "Its own record lists a doubt. Its step draws two distant sites together, and its energies may be far lower at a closer pair. Its first exchange was kept to paired silanols, and so may be at another site than that exchange's own record has. It lies at whichever site of one amorphous patch its own search chose, so a difference from another member can be that of their sites.", "r²SCAN+rVV10": 1.95, "HSE06-D3(BJ)": 1.84, "rev-vdW-DF2": 1.69, "RPBE": 1.11, "ωB97M-V": 1.88}, {"member": "Ni", "note": "Its own record lists a doubt. Its first exchange was kept to paired silanols, and so may be at another site than that exchange's own record has. Its largest rise ends at a product far above its lowest. It lies at whichever site of one amorphous patch its own search chose, so a difference from another member can be that of their sites. The program warned of one of its states in RPBE.", "r²SCAN+rVV10": 2.94, "HSE06-D3(BJ)": 2.8, "rev-vdW-DF2": 3.0, "RPBE": 2.08, "ωB97M-V": 2.77}], "agreement": {"margin": 0.03, "all methods but RPBE": {"on_each_member's_sign": {"agree": 2, "disagree": 0}, "on_each_pair's_order": {"agree": 1, "disagree": 0}}, "all methods": {"on_each_member's_sign": {"agree": 2, "disagree": 0}, "on_each_pair's_order": {"agree": 1, "disagree": 0}}, "HSE06-D3(BJ) against r²SCAN+rVV10": {"on_each_member's_sign": {"agree": 2, "disagree": 0}, "on_each_pair's_order": {"agree": 1, "disagree": 0}, "mean_difference": -0.125, "mean_absolute_difference_as_percent_of_the_mean_size": 5.1, "mean_absolute_difference_in_changes_between_members_as_percent_of_their_mean_size": 3.0}, "rev-vdW-DF2 against r²SCAN+rVV10": {"on_each_member's_sign": {"agree": 2, "disagree": 0}, "on_each_pair's_order": {"agree": 1, "disagree": 0}, "mean_difference": -0.1, "mean_absolute_difference_as_percent_of_the_mean_size": 6.5, "mean_absolute_difference_in_changes_between_members_as_percent_of_their_mean_size": 32.3}, "ωB97M-V against r²SCAN+rVV10": {"on_each_member's_sign": {"agree": 2, "disagree": 0}, "on_each_pair's_order": {"agree": 1, "disagree": 0}, "mean_difference": -0.12, "mean_absolute_difference_as_percent_of_the_mean_size": 4.9, "mean_absolute_difference_in_changes_between_members_as_percent_of_their_mean_size": 10.1}, "RPBE against r²SCAN+rVV10": {"on_each_member's_sign": {"agree": 2, "disagree": 0}, "on_each_pair's_order": {"agree": 1, "disagree": 0}, "mean_difference": -0.85, "mean_absolute_difference_as_percent_of_the_mean_size": 34.8, "mean_absolute_difference_in_changes_between_members_as_percent_of_their_mean_size": 2.0}}}, {"quantity": "the reaction energy, in eV", "methods_and_checks": ["Plane-wave PAW DFT on slabs in the DFT code, with no zero-point terms. A learned potential proposed the structures, r²SCAN+rVV10 converged them, and any other method is a single point on those. This sort of step missed our check against measurements. Against 4 measured apparent activation energies, of silanes with silica's OH and of water with Al–CH₃, with zero-point terms added, r²SCAN+rVV10 was off by 0.27 eV on average (31% of their mean size), and too low in 2. On the same structures the error was 0.26 eV (30%) in HSE06-D3(BJ), 0.28 eV (33%) in rev-vdW-DF2, 0.48 eV (56%) in RPBE. Of 5 differences over 0.3 eV between those cases, r²SCAN+rVV10 had the right sign in 3, and was off by 0.45 eV (55%) on average. One reference was measured in supercritical CO₂, and one is our slope through two measured rates. No barrier of a metal precursor, or on a nitride, was checked. As a rough test of energies, one molecule's ligand exchanges in r²SCAN+rVV10 released this share of a whole cycle's measured heat, which includes the film's condensation: 72% for Al₂O₃. RPBE has no dispersion term, so can put a state that dispersion binds, as it does a large adsorbed molecule, far too high. The methods' agreement is therefore also counted without it."], "members": [{"member": "Cu", "note": "Its own record lists a doubt. Its step draws two distant sites together, and its energies may be far lower at a closer pair. Its first exchange was kept to paired silanols, and so may be at another site than that exchange's own record has. It lies at whichever site of one amorphous patch its own search chose, so a difference from another member can be that of their sites.", "r²SCAN+rVV10": 1.95, "HSE06-D3(BJ)": 1.84, "rev-vdW-DF2": 1.69, "RPBE": 1.11, "ωB97M-V": 1.88}, {"member": "Ni", "note": "Its own record lists a doubt. Its first exchange was kept to paired silanols, and so may be at another site than that exchange's own record has. Its largest rise ends at a product far above its lowest. It lies at whichever site of one amorphous patch its own search chose, so a difference from another member can be that of their sites.", "r²SCAN+rVV10": 1.7, "HSE06-D3(BJ)": 1.52, "rev-vdW-DF2": 2.09, "RPBE": 1.29, "ωB97M-V": 1.47}], "agreement": {"margin": 0.03, "all methods but RPBE": {"on_each_member's_sign": {"agree": 2, "disagree": 0}, "on_each_pair's_order": {"agree": 0, "disagree": 1}}, "all methods": {"on_each_member's_sign": {"agree": 2, "disagree": 0}, "on_each_pair's_order": {"agree": 0, "disagree": 1}}, "HSE06-D3(BJ) against r²SCAN+rVV10": {"on_each_member's_sign": {"agree": 2, "disagree": 0}, "on_each_pair's_order": {"agree": 1, "disagree": 0}, "mean_difference": -0.145, "mean_absolute_difference_as_percent_of_the_mean_size": 7.9, "mean_absolute_difference_in_changes_between_members_as_percent_of_their_mean_size": 28.0}, "rev-vdW-DF2 against r²SCAN+rVV10": {"on_each_member's_sign": {"agree": 2, "disagree": 0}, "on_each_pair's_order": {"agree": 0, "disagree": 1}, "mean_difference": 0.065, "mean_absolute_difference_as_percent_of_the_mean_size": 17.8, "mean_absolute_difference_in_changes_between_members_as_percent_of_their_mean_size": 260.0}, "ωB97M-V against r²SCAN+rVV10": {"on_each_member's_sign": {"agree": 2, "disagree": 0}, "on_each_pair's_order": {"agree": 1, "disagree": 0}, "mean_difference": -0.15, "mean_absolute_difference_as_percent_of_the_mean_size": 8.2, "mean_absolute_difference_in_changes_between_members_as_percent_of_their_mean_size": 64.0}, "RPBE against r²SCAN+rVV10": {"on_each_member's_sign": {"agree": 2, "disagree": 0}, "on_each_pair's_order": {"agree": 0, "disagree": 1}, "mean_difference": -0.625, "mean_absolute_difference_as_percent_of_the_mean_size": 34.2, "mean_absolute_difference_in_changes_between_members_as_percent_of_their_mean_size": 172.0}}}]}